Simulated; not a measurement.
{"formula": "Rb3CuMn2Cl9", "space_group": "C2/m", "property": "orbital make-up of the electronic states", "method": {"name": "r²SCAN+U (U = 1.7 eV on Mn), with Löwdin's projections of the states", "program": "our DFT code", "known_error": "In our tests on eleven compounds of Cr to Ni, VASP's U, which acts on other orbitals than our DFT code's, gave the d states 1 to 9 points more of the valence edge, in one made the lowest empty state another band's, and moved the d states' centre up by up to 0.4 eV and the anion's p down by up to 0.6 in the five where those were compared, while another choice of orbitals often changes a share by 10 to 60% of itself."}, "notes": ["Our DFT code projects the states on free atoms' orbitals, made orthogonal by Löwdin's method, and our own script averages over energy, so counts and shares are approximate.", "A shell's centre is the mean energy of the middle 80% of its filled states, over all its element's atoms, and its marks are the means around their 10% and 90% points. Its count includes its share of the bonds, so a formally empty shell has one too.", "Energies are from the valence-band top, and states are counted down to −12 eV, or −17 for Rb 4p and Cl 3p. A shell may have gaps between its marks, so its centre is a mean and needn't be a level. Weight in a distant band can pull a mark far out, and the centre too.", "The U lowers the filled states of the shell that it acts on and raises the empty ones, so these figures depend on its size.", "The shares of the highest filled and the lowest empty state are means over any states that are degenerate with them. Those within 0.3 eV can differ, since a flatter band nearby can outweigh that state.", "The rest of the states lies in shells that aren't named, such as most elements' outer s, or in no orbital, as between the atoms. Most metals' empty p shells aren't projected on, so their neighbours' counts and shares take in part of that weight.", "These states are calculated without spin–orbit coupling, which would split Rb 4p.", "The remaining notes are on the crystal's structure and ground state.", "r²SCAN binds monovalent Cu in halides too weakly against divalent Cu and the metal, by 0.3 to 0.5 eV for each Cu atom in our tests against measurement. So it makes the real CuCl, CuBr and CuI unstable, and halides with less Cu too stable.", "r²SCAN+U can choose the wrong magnetic order, or give one to a crystal that really has none."], "caution": "The crystal's structure or ground state is in some doubt; see the notes after the results.", "values": {"filled_shells": {"Rb 4p": {"electrons_per_atom": 6.0, "centre_eV": -9.32, "lower_mark_eV": -9.4, "upper_mark_eV": -9.3}, "Cu 3d": {"electrons_per_atom": 9.4, "centre_eV": -1.93, "lower_mark_eV": -3.8, "upper_mark_eV": -0.7}, "Mn 3d": {"electrons_per_atom": 5.2, "centre_eV": -3.11, "lower_mark_eV": -4.4, "upper_mark_eV": -1.1}, "Cl 3p": {"electrons_per_atom": 5.7, "centre_eV": -2.23, "lower_mark_eV": -4.2, "upper_mark_eV": -1.0}}, "shares_within_0.3_eV_of_the_valence_band_top_percent": {"Cl 3p": 51, "Cu 3d": 23, "Mn 3d": 22, "the rest": 4}, "shares_within_0.3_eV_of_the_conduction_band_bottom_percent": {"Cu 3d": 48, "Cl 3p": 39, "Mn 3d": 7, "the rest": 6}, "shares_of_the_highest_filled_state_percent": {"Cl 3p": 58, "Mn 3d": 27, "Cu 3d": 11, "the rest": 4}, "shares_of_the_lowest_empty_state_percent": {"Cu 3d": 56, "Cl 3p": 33, "Mn 3d": 3, "the rest": 9}}, "structure": {"cell": {"a": 12.456, "b": 6.971, "c": 8.669, "beta": 92.15}, "sites": [["Rb", "2a", 0, 0, 0], ["Rb", "4i", 0.3298, 0, 0.6681], ["Cu", "2c", 0, 0, 0.5], ["Mn", "4i", 0.3374, 0, 0.1721], ["Cl", "2b", 0, 0.5, 0], ["Cl", "4e", 0.25, 0.25, 0], ["Cl", "4i", 0.185, 0, 0.3377], ["Cl", "8j", 0.0705, 0.2383, 0.6653]], "relaxed_in": "r²SCAN+U (U = 1.7 eV on Mn)", "starting_structure": "a calculated one from the Alexandria database"}, "ground_state": {"method": "r²SCAN+U", "program": "our DFT code", "energy_above_hull_meV_per_atom": 6, "magnetic_order": "antiferromagnetic", "kind_of_order_is_decided_in_this_method": false}, "notes_on_the_results": {"notes": ["The highest energy at which Rb 4p holds most of the states is −9.23 eV, and the next band begins 3.65 eV above that.", "The remaining notes are on the crystal's structure and ground state.", "The crystal's relaxation began in space group P-3m1 with 15 atoms in the primitive cell, and didn't keep that symmetry.", "Against the structure on which the magnetic orders were first compared, the lowest one's relaxation strains the crystal by up to 3.3% and shifts atoms by up to 0.25 Å.", "The electrons with a U may settle in several states, and this is the lowest that a search found in this cell.", "The crystal has moments on Cu, which has no U, and in our tests on such compounds the gap in r²SCAN+U was typically a third of HSE06's."]}, "run_times": {"this_property": ["Our DFT code, r²SCAN+U single point with density of states (30 atoms, 60 k-points, 280-point k-mesh for the density of states, spin-polarised): 2.9 min on 16 vCPUs (Intel Xeon)."]}}